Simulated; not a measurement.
{"title": "Selective deposition: binding and first reactions of EtSH [ethanethiol] on amorphous Si₃N₄ with 4.3 NH₂ and 4.3 NH per nm²", "notation": "A star marks what is bound to the surface.", "series": [{"series": "Selective deposition: EtSH [ethanethiol] on each surface", "what_changes": "the surface"}, {"series": "Selective deposition: each inhibitor on amorphous Si₃N₄ with 4.3 NH₂ and 4.3 NH per nm²", "what_changes": "the inhibitor"}], "method": {"slab": "The slab was cut from a glass that learned NEP potentials quenched from the melt, and that r²SCAN+rVV10 relaxed to zero stress. Its lower part is held, and the cut bonds there are capped with H. The learned PET-MAD-S 1.6 annealed both the glass and the slab's top, and r²SCAN+rVV10 then chose among several forms. For this record DFT relaxed all but the 39 held atoms of the slab's 105 (Si₃₁N₄₆H₂₈), in a periodic cell of 10.73 by 10.87 Å at 87° (1.16 nm²) that is 27.5 Å high.", "dft": "Plane-wave PAW DFT in our DFT code, with a cutoff of 510 eV (around which the plane waves fade out), the Γ point alone, Gaussian smearing of 0.01 eV and a dipole correction. Each gas is one molecule in a box, at the same cutoff. Structures were converged on r²SCAN+rVV10's own forces, to 0.03 eV/Å unless a doubt says otherwise, by our optimiser, in which a learned potential only chooses the next point. Each energy is then a single point with a search for lower electronic states, magnetic ones included. The values in HSE06-D3(BJ), optB88-vdW, rev-vdW-DF2 and ωB97M-V are such single points on r²SCAN+rVV10's structures, and not those methods' own minima or saddles. VASP 6.6.1 repeated r²SCAN+rVV10's single points, with its own PAW datasets and a cutoff of 600 eV.", "search_for_poses": "Poses of the whole molecule were proposed by the learned potential PET-MAD-S 1.6.0 and another learned potential, from 240 starts and by brief heating. DFT relaxed 6 of the lowest. The bound state is the lowest that stayed whole, of those and of the reactions' own starts, and a lower one may exist.", "search_for_reactions": "The sorts of reaction were chosen by rule, from the molecule's groups and the face's sites. Each was searched with the potential PET-MAD (PET-MAD-S 1.6, learned from r²SCAN without spin), with D3(BJ) added, from many docked starts at a few sites of each kind and from the lowest poses, by climbing from half-made bonds and by driving them. A second search with a learned potential proposed further paths. DFT followed the likeliest paths of the likeliest sorts, going by their tops and by how firmly their products are held. A product is its own path's, and a lower one may lie at another site. A saddle has a negative curvature in DFT, and was followed down on both sides. No barrier was searched for between the gas, the bound state and a path's own start. A lower path, or another reaction altogether, may exist.", "warnings": "The optimiser's points go through the program's interface for dynamics, which can warn of a trajectory's energy whenever the search jumps to an unrelated structure. A real change of electronic state at a given structure shows against its single point, and is then listed as a doubt.", "states": "All of these are r²SCAN+rVV10's, unless a key names another method. An atom's number is its place in the cell, and a bonded neighbour is any atom within about 1.3 times the sum of the covalent radii, which at a saddle can be a mere contact. Energies count from the surface before the step, with any arriving gas far away. An imaginary wavenumber is from DFT's curvature along a direction that the optimiser's model gave, so its size is a lower limit. A slab's gap and edges are those of the whole thin slab at its k-points, surface states and underside included, so they aren't the material's own. Where a molecule has no bound empty level, its LUMO is a state of its box. The dipole is the whole cell's, and is positive where its positive end is on top. Lists of vibrations hold the other atoms still, and so can give a smaller imaginary one. Positions are those of the molecule and the atoms that hold it, with the vacuum along +z."}, "known_errors": ["This method's transition states missed our check against measurements: r²SCAN+rVV10 put 18 of 19, mostly of small molecules on silicon and metals, lower against the gas than experiments do, and was off by 0.38 eV on average (76% of their mean size, or 3.7 decades in a rate at 250 °C), and rev-vdW-DF2 by 0.30 eV (59%). A second check judged r²SCAN+rVV10's mean errors by pass marks that we fixed beforehand. Its measurements are mostly of small molecules, and its desorptions mostly of weakly bound ones, near 200 K. The 55 free-energy barriers to desorption from metals were 22% off, mostly too high, which passes, but is no better than guessing one value for all (rev-vdW-DF2 was 30% off, mostly too low, and misses). Without Au and Ag r²SCAN+rVV10's error is 32%, which would miss. The 31 on bare oxides and graphite were 18% off, which passes (rev-vdW-DF2 was 29% off, and misses). The 20 prefactors of desorption were 1.5 decades off, mostly too high, which only just passes, but is no better than guessing one value for all. The 16 free-energy barriers to a first reaction on metals were 26% off, mostly too low, which misses (rev-vdW-DF2 was 26% off, mostly too low, and misses). The 14 free-energy barriers to a layer's decomposition on metals were 51% off, mostly too high, which misses, and is no better than guessing one value for all (rev-vdW-DF2 was 50% off, and misses). The worst was four times too high, in a perfect layer that left its fragments no free site, and 3 more layers gave no value. The 10 chances that a precursor reacts at a collision were 4.2 decades off, too high in 8, which misses, and is no better than guessing one value for all (rev-vdW-DF2 was 4.0 decades off, too high in 8, and misses). About half of those references are our estimates from the dose that saturates a face, whereas the calculation is for its best site. The 12 chances that H₂ or CH₄ reacts at a collision with a metal were 1.6 decades off, too high in 12, which passes (rev-vdW-DF2 was 1.0 decades off, too high in 10, and passes). The 43 full layers' densities were 27% off, which misses. On metals the outcome was right for 42 of 43 molecules that react on heating, and 18 of 27 that leave whole, which misses. Another 5 of its slowest cases hadn't ended. No rate was checked for a precursor of Mo, Ru or Hf, on a native oxide, or for any precursor on a layer.", "In r²SCAN+rVV10, 39 bound states moved by 0.02 eV on average (1% of the binding), and by 0.2 eV at most. The tops of 34 fastest reactions moved by 0.11 eV (11% of the barrier): four were lower by 0.1 to 0.5 eV, and three were higher, the worst by 0.8 and 1.2 eV. Once a slower reaction's top fell by 0.5 eV, which made it the fastest. Both searches share their potentials and their rules for sites, so they can miss the same path.", "Outside the rates, energies are electronic ones, extrapolated to no smearing, with no zero-point, thermal or entropy terms and no spin–orbit coupling. They hold for this slab and coverage, and the slab's size wasn't varied for this case.", "The face is one ideal slab, without steps, defects or impurities other than any that its description names, and it carries one such molecule in each cell.", "These are calculated steps on ideal slabs, and no forecast of whether or where a film grows, even where the methods agree. A rule that we built on such steps called 22 of 50 published cases of selective deposition rightly (44%), where always saying “no selectivity” gets 25.", "The Si₃N₄ slab isn't in its lowest form. The values here count from the slab as it was prepared, unless they say otherwise."], "doubts": ["This is one patch of 1.2 nm² of one glass, whose sites differ from each other and from other patches'. Its top has tetrahedra that share an edge, which may be unusually reactive."], "binding": {"value": {"quantity": "adsorption energy, which is negative where it binds. With its sign turned it's the barrier to desorption, if none lies in the way of adsorption", "eV": {"r²SCAN+rVV10": -0.67, "HSE06-D3(BJ)": -0.76, "optB88-vdW": -0.74, "rev-vdW-DF2": -0.62, "ωB97M-V": -0.64, "r²SCAN+rVV10 in VASP": -0.69}, "agreement": "The slab's 5 methods with dispersion agree on the sign, and span 0.14 eV, or 21% of r²SCAN+rVV10's value."}, "relaxed_poses_above_the_lowest_in_r²SCAN+rVV10_eV": "0.00, 0.00, 0.04, 0.09, 0.09, 0.12. These are the relaxations' own energies, before any search for a lower magnetic state.", "held_by": "1 hydrogen bond between its H and the face's N and 1 hydrogen bond between its S and the face's H", "shortest_distances_Å": {"its H to the face's N": 2.01, "its S to the face's H": 2.49}, "states": {"the surface alone": {"bonded_neighbours_Å": {"N97": "H98 1.01, H99 1.01, Si63 1.72", "H101": "N100 1.01"}, "bader_charges_e": {"N97": -1.57, "H101": 0.38}, "gap_eV": {"r²SCAN+rVV10": 3.77, "HSE06-D3(BJ)": 4.4}, "band_edges_from_the_vacuum_eV": {"r²SCAN+rVV10": {"highest_filled": -4.53, "lowest_empty": -0.76}, "HSE06-D3(BJ)": {"highest_filled": -5.15, "lowest_empty": -0.75}}, "dipole_e_Å": 0.48}, "the free molecule": {"bonded_neighbours_Å": {"S108": "H114 1.34, C107 1.82", "H114": "S108 1.34"}, "bader_charges_e": {"S108": 0.0, "H114": -0.06}, "homo_lumo_gap_eV": {"r²SCAN+rVV10": 5.41, "HSE06-D3(BJ)": 5.79}}, "the bound molecule": {"bonded_neighbours_Å": {"N97": "H98 1.01, H99 1.01, Si63 1.74", "H101": "N100 1.02", "S108": "H114 1.37, C107 1.83", "H114": "S108 1.37"}, "bader_charges_e": {"N97": -1.53, "H101": 0.4, "S108": -0.19, "H114": 0.11, "sum over the atoms from the gas": -0.04}, "gap_eV": {"r²SCAN+rVV10": 3.86, "HSE06-D3(BJ)": 4.54}, "dipole_e_Å": 0.34}}, "vibrations": {"method": "r²SCAN+rVV10, harmonic, with imaginary wavenumbers written as negative", "moving_atoms": "C2H8NS", "zero_point_energy_less_the_reactants_eV": 0.04, "wavenumbers_per_cm": [3580, 3481, 3107, 3086, 3078, 3039, 3009, 2315, 1547, 1494, 1480, 1457, 1390, 1293, 1281, 1134, 1069, 986, 928, 890, 741, 670, 657, 650, 542, 401, 330, 275, 241, 190, 99, 90, 72, 64, 56, 40]}, "positions_Å": "Si63 1.46 4.25 12.37; N97 1.57 4.99 13.94; H98 1.15 5.91 14.02; H99 1.25 4.40 14.71; N100 7.05 7.67 14.04; H101 6.38 6.93 14.25; C106 2.74 7.27 16.66; C107 3.90 7.28 15.68; S108 4.56 5.61 15.31; H109 2.37 8.28 16.82; H110 1.92 6.66 16.29; H111 3.04 6.85 17.63; H112 3.62 7.73 14.73; H113 4.74 7.85 16.08; H114 3.46 5.22 14.59"}, "reactions": [{"sort": "condensation of its S–H with the face's N–H group", "equation": "NH₂* + EtSH → SEt* + NH₃", "reacting_bonds": {"where_the_path's_search_began": "in place of an NH₂ bonded to one Si, with the molecule's hydrogen going straight to the NH₂", "bonds_to_form": ["H114–N103", "Si71–S108"], "bonds_to_break": ["S108–H114"], "bonds_free_to_break_or_stay": ["Si71–N103"]}, "outcome": "Two saddles were found on the path.", "values": [{"quantity": "barrier, from the bound molecule to the highest saddle", "eV": {"r²SCAN+rVV10": 1.1, "HSE06-D3(BJ)": 1.07, "optB88-vdW": 1.07, "rev-vdW-DF2": 1.01, "ωB97M-V": 1.12, "r²SCAN+rVV10 in VASP": 1.11}, "agreement": "The slab's 5 methods with dispersion span 0.11 eV, or 10% of r²SCAN+rVV10's value."}, {"quantity": "energy of the highest saddle, from the reactants apart", "eV": {"r²SCAN+rVV10": 0.43, "HSE06-D3(BJ)": 0.31, "optB88-vdW": 0.33, "rev-vdW-DF2": 0.39, "ωB97M-V": 0.48, "r²SCAN+rVV10 in VASP": 0.42}, "agreement": "The slab's 5 methods with dispersion agree on the sign, and span 0.17 eV, or 40% of r²SCAN+rVV10's value."}, {"quantity": "reaction energy with all the products on the surface, from the reactants apart", "eV": {"r²SCAN+rVV10": -0.69, "HSE06-D3(BJ)": -0.85, "optB88-vdW": -0.78, "rev-vdW-DF2": -0.7, "ωB97M-V": -0.7, "r²SCAN+rVV10 in VASP": -0.71}, "agreement": "The slab's 5 methods with dispersion agree on the sign, and span 0.16 eV, or 23% of r²SCAN+rVV10's value."}, {"quantity": "reaction energy with the by-product in the gas, from the reactants apart", "eV": {"r²SCAN+rVV10": -0.17, "HSE06-D3(BJ)": -0.3, "optB88-vdW": -0.24, "rev-vdW-DF2": -0.21, "ωB97M-V": -0.18, "r²SCAN+rVV10 in VASP": -0.18}, "agreement": "The slab's 5 methods with dispersion agree on the sign, and span 0.13 eV, or 76% of r²SCAN+rVV10's value."}, {"quantity": "desorption energy of the by-product, which includes the surface's relaxation afterwards, with no barrier searched for", "eV": {"r²SCAN+rVV10": 0.52, "HSE06-D3(BJ)": 0.54, "optB88-vdW": 0.54, "rev-vdW-DF2": 0.49, "ωB97M-V": 0.52, "r²SCAN+rVV10 in VASP": 0.53}, "agreement": "The slab's 5 methods with dispersion agree on the sign, and span 0.05 eV, or 10% of r²SCAN+rVV10's value."}], "states": [{"state": "the path's start", "is": "a minimum", "energy_eV": -0.52, "lengths_Å": {"H114–N103": 2.05, "Si71–S108": 4.31, "S108–H114": 1.37, "Si71–N103": 1.72}, "bonded_neighbours_Å": {"Si71": "N103 1.72, N66 1.74, N70 1.78, N58 1.81", "N103": "H105 1.01, H104 1.01, Si71 1.72", "S108": "H114 1.37, C107 1.83", "H114": "S108 1.37"}, "bader_charges_e": {"Si71": 3.18, "N103": -1.54, "S108": -0.16, "H114": 0.09, "sum over the atoms from the gas": -0.03}, "gap_eV": {"r²SCAN+rVV10": 3.83, "HSE06-D3(BJ)": 4.49}, "dipole_e_Å": 0.32}, {"state": "saddle 1", "is": "a saddle", "energy_eV": 0.43, "lengths_Å": {"H114–N103": 1.03, "Si71–S108": 2.82, "S108–H114": 2.35, "Si71–N103": 1.86}, "angles_deg": {"S108–H114–N103": 120, "Si71–N103–H114": 108, "H114–S108–Si71": 54, "N103–Si71–S108": 77}, "imaginary_wavenumber_per_cm": 110, "bonded_neighbours_Å": {"Si71": "N66 1.73, N70 1.75, N103 1.86, N58 1.89", "N103": "H114 1.03, H104 1.03, H105 1.04, Si71 1.86", "S108": "C107 1.83", "H114": "N103 1.03"}, "bader_charges_e": {"Si71": 3.1, "N103": -1.42, "S108": -0.64, "H114": 0.46}, "gap_eV": {"r²SCAN+rVV10": 2.99, "HSE06-D3(BJ)": 3.55}, "dipole_e_Å": 0.12}, {"state": "intermediate 1", "is": "a minimum", "energy_eV": 0.18, "lengths_Å": {"H114–N103": 1.01, "Si71–S108": 2.27, "S108–H114": 2.55, "Si71–N103": 2.06}}, {"state": "saddle 2", "is": "a saddle", "energy_eV": 0.26, "lengths_Å": {"H114–N103": 1.01, "Si71–S108": 2.21, "S108–H114": 2.69, "Si71–N103": 2.55}, "angles_deg": {"S108–H114–N103": 96, "Si71–N103–H114": 109, "H114–S108–Si71": 76, "N103–Si71–S108": 77}, "imaginary_wavenumber_per_cm": 106, "bonded_neighbours_Å": {"Si71": "N66 1.79, N70 1.79, N58 1.86, S108 2.21", "N103": "H114 1.01, H105 1.02, H104 1.02", "S108": "C107 1.83, Si71 2.21", "H114": "N103 1.01"}, "bader_charges_e": {"Si71": 3.0, "N103": -1.16, "S108": -0.72, "H114": 0.36}, "gap_eV": {"r²SCAN+rVV10": 3.76, "HSE06-D3(BJ)": 4.42}, "dipole_e_Å": 0.35}, {"state": "the path's end", "is": "a minimum", "energy_eV": -0.69, "lengths_Å": {"H114–N103": 1.02, "Si71–S108": 2.16, "S108–H114": 3.31, "Si71–N103": 4.82}, "bonded_neighbours_Å": {"Si71": "N66 1.74, N70 1.77, N58 1.79, S108 2.16", "N103": "H105 1.02, H114 1.02, H104 1.02", "S108": "C107 1.83, Si71 2.16", "H114": "N103 1.02"}, "bader_charges_e": {"Si71": 3.07, "N103": -1.1, "S108": -0.77, "H114": 0.35}, "gap_eV": {"r²SCAN+rVV10": 3.8, "HSE06-D3(BJ)": 4.4}, "dipole_e_Å": 0.5}, {"state": "the surface after the step", "is": "a minimum", "lengths_Å": {"Si71–S108": 2.15}, "bonded_neighbours_Å": {"Si71": "N66 1.75, N70 1.78, N58 1.80, S108 2.15", "S108": "C107 1.83, Si71 2.15"}, "bader_charges_e": {"Si71": 3.07, "S108": -0.77}, "gap_eV": {"r²SCAN+rVV10": 3.86, "HSE06-D3(BJ)": 4.53}, "band_edges_from_the_vacuum_eV": {"r²SCAN+rVV10": {"highest_filled": -4.71, "lowest_empty": -0.85}, "HSE06-D3(BJ)": {"highest_filled": -5.34, "lowest_empty": -0.81}}, "dipole_e_Å": 0.37}, {"state": "the leaving gas", "is": "a molecule of NH₃", "lengths_Å": {"H114–N103": 1.01}, "bonded_neighbours_Å": {"N103": "H114 1.01, H104 1.01, H105 1.01", "H114": "N103 1.01"}, "bader_charges_e": {"N103": -1.05, "H114": 0.35}, "homo_lumo_gap_eV": {"r²SCAN+rVV10": 6.23, "HSE06-D3(BJ)": 6.76}}], "vibrations_at_its_top": {"method": "r²SCAN+rVV10, harmonic, with imaginary wavenumbers written as negative", "moving_atoms": "C2H10N2SSi", "zero_point_energy_less_the_reactants_eV": 0.11, "wavenumbers_per_cm": [3578, 3467, 3356, 3276, 3090, 3067, 3039, 3025, 2993, 2980, 1637, 1573, 1538, 1481, 1471, 1456, 1375, 1315, 1284, 1268, 1060, 1025, 977, 957, 901, 876, 752, 676, 669, 649, 623, 574, 560, 395, 368, 340, 296, 282, 273, 251, 215, 184, 142, 99, 91, 72, 60, -116]}, "positions_Å": {"saddle 1": "N58 -0.22 1.36 12.27; N66 2.17 2.69 12.52; N70 2.37 -0.07 13.31; Si71 1.37 1.37 13.30; N103 0.33 1.14 14.83; H104 0.02 0.16 14.82; H105 -0.50 1.77 14.74; C106 4.87 0.26 16.06; C107 3.47 0.78 16.35; S108 3.05 2.27 15.38; H109 4.97 0.04 15.00; H110 5.62 1.01 16.31; H111 5.08 -0.65 16.63; H112 2.74 -0.01 16.10; H113 3.36 1.00 17.42; H114 0.89 1.38 15.65", "the surface after the step": "N58 -0.25 1.36 12.27; N66 2.20 2.69 12.60; N70 2.35 -0.03 13.31; Si71 1.26 1.37 13.24; C106 3.38 1.77 16.03; C107 2.09 0.98 16.20; S108 0.66 1.67 15.29; H109 3.69 1.75 14.98; H110 3.24 2.81 16.32; H111 4.17 1.34 16.64; H112 2.22 -0.05 15.88; H113 1.77 0.98 17.24"}}, {"sort": "scission of its S–H bond", "equation": "EtSH → SEt* + H*, by S–H scission, opening one of the face's Si–N bonds", "reacting_bonds": {"where_the_path's_search_began": "with the molecule's H brought to an NH bonded to two Si, and its S to a Si atom bonded to four N and one Si, across the bond between those", "bonds_to_form": ["H114–N72", "S108–Si69"], "bonds_to_break": ["S108–H114", "N72–Si69"]}, "outcome": "Two saddles were found on the path.", "values": [{"quantity": "barrier, from the bound molecule to the highest saddle", "eV": {"r²SCAN+rVV10": 0.73, "HSE06-D3(BJ)": 0.78, "optB88-vdW": 0.76, "rev-vdW-DF2": 0.69, "ωB97M-V": 0.87, "r²SCAN+rVV10 in VASP": 0.74}, "agreement": "The slab's 5 methods with dispersion span 0.18 eV, or 25% of r²SCAN+rVV10's value."}, {"quantity": "energy of the highest saddle, from the reactants apart", "eV": {"r²SCAN+rVV10": 0.07, "HSE06-D3(BJ)": 0.02, "optB88-vdW": 0.02, "rev-vdW-DF2": 0.07, "ωB97M-V": 0.23, "r²SCAN+rVV10 in VASP": 0.06}, "agreement": "The slab's 5 methods with dispersion agree on the sign, and span 0.21 eV, about a value near zero."}, {"quantity": "reaction energy with all the products on the surface, from the reactants apart", "eV": {"r²SCAN+rVV10": -0.55, "HSE06-D3(BJ)": -0.62, "optB88-vdW": -0.61, "rev-vdW-DF2": -0.5, "ωB97M-V": -0.48, "r²SCAN+rVV10 in VASP": -0.56}, "agreement": "The slab's 5 methods with dispersion agree on the sign, and span 0.14 eV, or 25% of r²SCAN+rVV10's value."}], "states": [{"state": "saddle 1", "is": "a saddle", "energy_eV": 0.07, "lengths_Å": {"H114–N72": 1.24, "S108–Si69": 3.23, "S108–H114": 1.74, "N72–Si69": 1.82}, "angles_deg": {"S108–H114–N72": 154, "Si69–N72–H114": 95, "H114–S108–Si69": 43, "N72–Si69–S108": 63}, "imaginary_wavenumber_per_cm": 830, "bonded_neighbours_Å": {"Si69": "N50 1.73, N70 1.73, N57 1.75, N72 1.82, Si59 2.47", "N72": "H90 1.02, H114 1.24, Si69 1.82, Si59 1.84", "S108": "H114 1.74, C107 1.83", "H114": "N72 1.24, S108 1.74"}, "bader_charges_e": {"Si69": 3.17, "N72": -1.81, "S108": -0.55, "H114": 0.41, "sum over the atoms from the gas": -0.19}, "gap_eV": {"r²SCAN+rVV10": 3.43, "HSE06-D3(BJ)": 4.07}, "dipole_e_Å": -0.02}, {"state": "the path's end", "is": "a minimum", "energy_eV": -0.55, "lengths_Å": {"H114–N72": 1.01, "S108–Si69": 2.18, "S108–H114": 2.33, "N72–Si69": 3.33}, "bonded_neighbours_Å": {"Si69": "N50 1.74, N70 1.75, N57 1.77, S108 2.18", "N72": "H90 1.01, H114 1.01, Si59 1.73", "S108": "C107 1.83, Si69 2.18", "H114": "N72 1.01"}, "bader_charges_e": {"Si69": 3.07, "N72": -1.57, "S108": -0.74, "H114": 0.39, "sum over the atoms from the gas": -0.32}, "gap_eV": {"r²SCAN+rVV10": 3.89, "HSE06-D3(BJ)": 4.56}, "dipole_e_Å": 0.4}]}], "rates": {"about": "Rates are by transition-state theory, from each named method's energies on r²SCAN+rVV10's structures, with a value for each temperature. The spread is the range of the methods' logarithms. rev-vdW-DF2 and optB88-vdW are close kin, so their agreement shows little. Gases are ideal, with their translation, rigid rotation, symmetry number and spin. Calculated vibrations are r²SCAN+rVV10's harmonic ones, of the whole molecule and of the surface's light atoms that it engages. A small imaginary one counts as real, and any under 50 cm⁻¹ is raised to that. Estimated vibrations come from a rule of ours, which turns a gas's rigid motions into soft vibrations and is fitted to calculated ones, so their prefactors are only typical ones. On 919 calculated states, most of them outside that fit, it misses the free energy's thermal part by 12% on average (about 13-fold in a rate at 280 °C), and by far more with bulky ligands, so it's shifted to match a like calculated state where there is one. Every site is taken to cover 0.2 nm², to match the calculated one, to ignore its neighbours and to trap each molecule that strikes it while it's empty. Desorption follows from that by detailed balance. “At once” marks a constant over kT/h, about 10¹³ s⁻¹, where this theory fails and no spread is given. A reaction's rate is how fast an unreacted site is converted for good, if that were its only reaction. A product can fall back until its by-product leaves, or until a further step uses it up, which is assumed to take a second. Only the time that a site spends unreacted is counted, so a rate can exceed that step's. The rate includes the wait for a molecule, so it can't exceed the collisions, and methods that all reach that limit may still differ on the barrier. Tunnelling, other conformers and a weakly bound molecule's free gliding are left out, so the spread isn't the whole error. These are single steps on an ideal face, and not rates of growth.", "celsius": [150, 250, 350, 450], "gas_pressure_Pa": 10, "log10_collisions_with_a_site_per_second": [4.5, 4.5, 4.4, 4.4], "the_whole_molecule": {"vibrations": "calculated", "entropy_of_adsorption_J_per_mol_K_at_250_C_and_1_bar": -158, "desorption": {"log10_prefactor_per_second_at_250_C": 16.5, "arrhenius_activation_energy_eV_at_250_C": {"r²SCAN+rVV10": 0.57, "rev-vdW-DF2": 0.52, "optB88-vdW": 0.64, "HSE06-D3(BJ)": 0.66, "ωB97M-V": 0.54}, "log10_rate_constant_per_second": {"r²SCAN+rVV10": [9.7, 11.1, 11.9, 12.5], "rev-vdW-DF2": [10.3, 11.5, 12.3, 12.8], "optB88-vdW": [8.9, 10.3, 11.3, 12.0], "HSE06-D3(BJ)": [8.6, 10.1, 11.2, 11.9], "ωB97M-V": [10.0, 11.3, 12.1, 12.7], "spread": [1.7, 1.4, 1.1, 0.9]}}, "log10_share_of_sites_taken_if_it_did_not_react": {"r²SCAN+rVV10": [-5.2, -6.6, -7.5, -8.1], "rev-vdW-DF2": [-5.7, -7.0, -7.8, -8.4], "optB88-vdW": [-4.4, -5.9, -6.9, -7.6], "HSE06-D3(BJ)": [-4.1, -5.7, -6.7, -7.5], "ωB97M-V": [-5.5, -6.8, -7.7, -8.3], "spread": [1.6, 1.3, 1.1, 0.9]}}, "reactions": [{"equation": "NH₂* + EtSH → SEt* + NH₃", "vibrations": "calculated", "over_its_transition_state_from_the_bound_molecule": {"log10_prefactor_per_second_at_250_C": 11.8, "arrhenius_activation_energy_eV_at_250_C": {"r²SCAN+rVV10": 1.16, "rev-vdW-DF2": 1.08, "optB88-vdW": 1.14, "HSE06-D3(BJ)": 1.13, "ωB97M-V": 1.18}, "log10_rate_constant_per_second": {"r²SCAN+rVV10": [-2.1, 0.5, 2.3, 3.6], "rev-vdW-DF2": [-1.1, 1.4, 3.0, 4.2], "optB88-vdW": [-1.8, 0.8, 2.6, 3.8], "HSE06-D3(BJ)": [-1.8, 0.8, 2.6, 3.8], "ωB97M-V": [-2.4, 0.4, 2.2, 3.5], "spread": [1.3, 1.0, 0.8, 0.7]}}, "log10_reverse_rate_constant_per_second": {"r²SCAN+rVV10": [-2.1, 0.4, 2.1, 3.3], "rev-vdW-DF2": [-1.6, 0.8, 2.4, 3.6], "optB88-vdW": [-2.0, 0.5, 2.2, 3.4], "HSE06-D3(BJ)": [-2.5, 0.1, 1.9, 3.1], "ωB97M-V": [-2.7, 0.0, 1.7, 3.0], "spread": [1.1, 0.8, 0.7, 0.6]}, "desorption_of_its_by_product": {"log10_prefactor_per_second_at_250_C": 14.8, "arrhenius_activation_energy_eV_at_250_C": {"r²SCAN+rVV10": 0.41, "rev-vdW-DF2": 0.38, "optB88-vdW": 0.42, "HSE06-D3(BJ)": 0.43, "ωB97M-V": 0.41}, "log10_rate_constant_per_second": {"r²SCAN+rVV10": [9.9, 10.9, 11.5, 11.9], "rev-vdW-DF2": [10.3, 11.2, 11.7, 12.1], "optB88-vdW": [9.7, 10.7, 11.4, 11.8], "HSE06-D3(BJ)": [9.7, 10.7, 11.3, 11.8], "ωB97M-V": [9.9, 10.9, 11.5, 11.9], "spread": [0.6, 0.5, 0.4, 0.3]}}, "log10_chance_that_a_colliding_molecule_reacts_before_it_leaves": {"r²SCAN+rVV10": [-11.8, -10.5, -9.6, -8.9], "rev-vdW-DF2": [-11.3, -10.1, -9.2, -8.6], "optB88-vdW": [-10.7, -9.6, -8.8, -8.2], "HSE06-D3(BJ)": [-10.4, -9.3, -8.6, -8.0], "ωB97M-V": [-12.4, -10.9, -9.9, -9.2], "spread": [2.0, 1.6, 1.3, 1.2]}, "log10_rate_per_site_per_second_if_it_were_the_only_reaction": {"r²SCAN+rVV10": [-7.3, -6.0, -5.1, -4.5], "rev-vdW-DF2": [-6.8, -5.6, -4.8, -4.2], "optB88-vdW": [-6.2, -5.1, -4.3, -3.8], "HSE06-D3(BJ)": [-5.9, -4.8, -4.1, -3.6], "ωB97M-V": [-7.9, -6.5, -5.5, -4.8], "spread": [2.0, 1.7, 1.4, 1.2]}}, {"equation": "EtSH → SEt* + H*, by S–H scission, opening one of the face's Si–N bonds", "note": "By r²SCAN+rVV10 at 150 °C its product mostly falls back, so its rate rests on the assumed further step, and would be higher if that is quicker.", "vibrations": "calculated and estimated", "over_its_transition_state_from_the_bound_molecule": {"log10_prefactor_per_second_at_250_C": 11.8, "log10_rate_constant_per_second": {"r²SCAN+rVV10": [2.9, 4.6, 5.8, 6.6], "rev-vdW-DF2": [3.4, 5.0, 6.1, 6.9], "optB88-vdW": [2.6, 4.3, 5.5, 6.4], "HSE06-D3(BJ)": [2.3, 4.1, 5.3, 6.2], "ωB97M-V": [1.3, 3.3, 4.7, 5.6], "spread": [2.1, 1.7, 1.4, 1.3]}}, "log10_rate_per_site_per_second_if_it_were_the_only_reaction": {"r²SCAN+rVV10": [-8.4, -9.4, -10.1, -10.6], "rev-vdW-DF2": [-8.9, -9.9, -10.5, -10.9], "optB88-vdW": [-7.7, -8.9, -9.7, -10.2], "HSE06-D3(BJ)": [-7.6, -8.8, -9.6, -10.2], "ωB97M-V": [-9.2, -10.0, -10.6, -11.1], "spread": [1.6, 1.2, 1.0, 0.9]}}]}, "run_times": ["relaxations with a learned potential, and not DFT, 2 runs (114 atoms): 1 to 30 s each on one shared H100.", "anneals by molecular dynamics, and relaxations with a learned potential, and not DFT, 3 runs (110 to 114 atoms): 35 to 58 s each on one shared H100.", "search for poses with the learned potential PET-MAD-S 1.6.0 and D3 (114 atoms): 1,624 s on 16 vCPUs (AMD EPYC).", "r²SCAN+rVV10 relaxation in our DFT code, with the learned potential PET-MAD choosing the steps, 12 runs (105 to 114 atoms): 28 to 64 s each on 16 vCPUs (AMD EPYC).", "r²SCAN+rVV10 single point in our DFT code, with a search for lower electronic states, 17 runs (105 to 114 atoms): 30 to 63 s each on 16 vCPUs (AMD EPYC).", "r²SCAN+rVV10 relaxation of a molecule in our DFT code, with the learned potential PET-MAD choosing the steps, 2 runs (4 to 9 atoms): 13 to 22 s each on 8 vCPUs (AMD EPYC).", "r²SCAN+rVV10 single point of a molecule in our DFT code, with a search for lower electronic states, 2 runs (4 to 9 atoms): 18 to 23 s each on 8 vCPUs (AMD EPYC).", "search for the step's paths with the learned potential PET-MAD and D3(BJ), 2 runs (114 atoms): 4,967 to 8,862 s each on 16 vCPUs (AMD EPYC).", "first guesses at the step's saddles with the learned potential PET-MAD and D3(BJ), 2 runs (114 atoms): 501 to 772 s each on 16 vCPUs (AMD EPYC).", "searches for saddles and their ends with a learned potential, and not DFT, 6 runs (114 atoms): 28 to 261 s each on one shared H100.", "checks of the proposed structures with the learned potential PET-MAD and D3(BJ), 2 runs (114 atoms): 111 to 175 s each on 8 vCPUs (Intel Xeon).", "r²SCAN+rVV10 search for saddles and their ends in our DFT code, with the learned potential PET-MAD choosing the steps, 3 runs (114 atoms): 907 to 1,332 s each on 16 vCPUs (AMD EPYC).", "rev-vdW-DF2 single point of a molecule in our DFT code, with a search for lower electronic states, 2 runs (4 to 9 atoms): 13 to 14 s each on 8 vCPUs (AMD EPYC).", "optB88-vdW single point of a molecule in our DFT code, with a search for lower electronic states, 2 runs (4 to 9 atoms): 13 to 15 s each on 8 vCPUs (AMD EPYC).", "HSE06-D3(BJ) single point of a molecule in our DFT code, with a search for lower electronic states, 2 runs (4 to 9 atoms): 16 to 24 s each on 8 vCPUs (AMD EPYC).", "ωB97M-V single point of a molecule in our DFT code, with a search for lower electronic states, 2 runs (4 to 9 atoms): 39 to 62 s each on 8 vCPUs (AMD EPYC).", "rev-vdW-DF2 single point in our DFT code, with a search for lower electronic states, 2 runs (105 to 114 atoms): 24 to 42 s each on 16 vCPUs (AMD EPYC).", "optB88-vdW single point in our DFT code, with a search for lower electronic states, 2 runs (105 to 114 atoms): 23 to 44 s each on 16 vCPUs (AMD EPYC).", "HSE06-D3(BJ) single point in our DFT code, with a search for lower electronic states, 2 runs (105 to 114 atoms): 12 to 13 s each on one H200.", "ωB97M-V single point in our DFT code, with a search for lower electronic states (105 atoms): 25 s on one H200.", "rev-vdW-DF2 single points on 5 structures in our DFT code, with a search for lower electronic states, 2 runs (114 atoms): 128 to 148 s each on 16 vCPUs (AMD EPYC).", "optB88-vdW single points on 5 structures in our DFT code, with a search for lower electronic states, 2 runs (114 atoms): 154 to 177 s each on 16 vCPUs (AMD EPYC).", "HSE06-D3(BJ) single points on 5 structures in our DFT code, with a search for lower electronic states, 2 runs (114 atoms): 73 to 76 s each on one H200.", "ωB97M-V single points on 5 structures in our DFT code, with a search for lower electronic states, 2 runs (114 atoms): 132 to 135 s each on one H200.", "r²SCAN+rVV10 force constants by finite differences in our DFT code, 8 runs (105 to 114 atoms): 101 to 697 s each on 16 vCPUs (AMD EPYC).", "r²SCAN+rVV10 force constants by finite differences in our DFT code, 2 runs (4 to 9 atoms): 91 to 149 s each on 8 vCPUs (AMD EPYC).", "ωB97M-V single point in our DFT code, with a search for lower electronic states (114 atoms): 23 s on one H100."]}